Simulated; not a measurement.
{"formula": "Cs2CoTiS4", "space_group": "Fddd", "property": "refractive index and optical absorption", "method": {"name": "r²SCAN+rVV10 by independent particles, moved to HSE06's gap, without excitons, local fields, phonons or spin–orbit coupling", "program": "dft", "known_error": "We have no test on magnets, and in our tests on 54 other crystals with direct gaps over 1.2 eV, it missed the refractive index measured below the gap by 3% on average."}, "notes": ["HSE06 can open a false gap in a magnetic chalcogenide, pnictide or intermetallic compound of V, Cr, Fe, Co or Ni that is really a metal, or make a real gap far too wide: in one of our tests three times the measured one.", "The onsets share the error of HSE06's gap. In our tests on 44 magnetic insulators of 3d metals, HSE06 missed the measured gap, mostly an edge of absorption, by 0.7 eV on average, and was usually too wide.", "The remaining notes are on the crystal's structure and ground state.", "Without a U, the gap in r²SCAN+rVV10 of a compound with moments on an open d shell can be several times too narrow.", "r²SCAN+rVV10 can choose the wrong magnetic order, or give one to a crystal that really has none."], "caution": "Some of these results are doubtful; see the notes after them.", "structure": {"origin_choice": 2, "cell": {"a": 5.645, "b": 13.716, "c": 24.701}, "sites": [["Cs", "16g", 0.125, 0.125, 0.4492], ["Co", "8a", 0.125, 0.125, 0.125], ["Ti", "8b", 0.125, 0.125, 0.625], ["S", "32h", 0.1273, 0.2828, 0.3245]], "relaxed_in": "r²SCAN+rVV10", "starting_structure": "a calculated one from the Alexandria database"}, "values": {"refractive_index_at_long_wavelengths": 2.03, "electronic_permittivity": 4.13, "refractive_index_at_589_nm": 2.12, "refractive_index_at_589_nm_by_polarisation": {"along a": 2.33, "along b": 2.01, "along c": 1.99}, "birefringence_at_long_wavelengths": 0.265, "birefringence_at_589_nm": 0.337, "abbe_number": 15, "onset_of_direct_absorption_at_1_per_μm_eV": 3.4, "onset_above_band_gap_eV": 0.17, "onset_of_direct_absorption_at_10_per_μm_eV": 3.6, "direct_absorption_at_589_nm_per_μm": 0, "efficiency_of_an_ideal_solar_cell_0.5_μm_thick_by_direct_absorption_percent": 2.0}, "ground_state": {"method": "r²SCAN+rVV10", "program": "dft", "energy_above_hull_meV_per_atom": 0, "magnetic_order": "antiferromagnetic"}, "notes_on_the_results": {"notes": ["Every transition is moved up by 1.69 eV, which makes the least direct gap 3.24 eV, as in HSE06. That is also its band gap, to within 0.02 eV.", "The transition across r²SCAN+rVV10's least direct gap is forbidden or nearly so: its Kane energy 2|p|²/m is under 0.01 eV. The first transition at that point whose mean Kane energy is 1 eV or more lies 1.68 eV higher.", "Some polarisation reaches 1 per μm at 3.26 eV, and at 3.42 eV all of them do, a spread of 0.16 eV. By axis, it is first reached at 3.26 eV along a, 3.41 eV along b and 3.39 eV along c. In between, the strongest absorption falls back to 0.31 per μm, at 3.36 eV.", "Up to 10 eV, the mean ε₂, smoothed by 0.1 eV, has peaks of 3.0 at 3.8 eV, 6.2 at 5.2 eV and 5.5 at 7.1 eV.", "The shift exceeds the gap that it corrects, so the strength of the absorption near the edge is uncertain. Where that absorption is strong, the index is uncertain too, even at long wavelengths. In a magnet one shift for all transitions is crude, and those within an ion's own shell, which colour many such crystals, are missing.", "The order of its spins splits polarisations that the given structure makes alike, so the spread of the onsets is unsure, and the birefringence may owe something to that order."]}, "run_times": {"this_property": ["HSE06 single point with band energies (32 atoms, 6 k-points, bands at 6 k-points, spin-polarised): 2.0 min on 32 vCPUs (Intel Xeon).", "r²SCAN+rVV10 single point with independent-particle optics (32 atoms, 60 k-points, 349 bands, k·p interpolation between the k-points, spin-polarised): 2.9 min on 16 vCPUs (AMD EPYC).", "r²SCAN+rVV10 single point with independent-particle optics (32 atoms, 60 k-points, 1 k-point for the optics, 100 empty bands, spin-polarised): 76 s on 16 vCPUs (AMD EPYC).", "Together these used 2.2 vCPU-hours."]}}